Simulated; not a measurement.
{"formula": "RbCeO(AsO4)", "space_group": "C2/c", "property": "effective masses", "method": {"name": "r²SCAN without spin–orbit coupling or phonons, as the bare bands' conductivity masses, averaged over each edge's carriers at 300 K", "program": "The DFT code and BoltzTraP2 26.3.1"}, "notes": ["A carrier's mass is the harmonic mean over directions.", "The distance to the next band is the least at one k-point, among the states within 0.1 eV of the edge.", "Values are capped at 50 mₑ. A heavier mass is only rough, and the interpolation's noise can make it far too light.", "Coordinates of k are in the reciprocal axes of the conventional cell.", "The remaining notes are on the crystal's structure and ground state.", "The gap in r²SCAN is typically 20 to 30% too narrow, by our tests."], "caution": "Some of these results are doubtful; see the notes after them.", "values": {"electron_mass_mₑ": "over 50", "electron_masses_by_direction_mₑ": {"at 20° from the normal to the ab plane": "over 50", "at 20° from a": "over 50", "along b": "over 50"}, "electron_density_of_states_mass_mₑ": 50, "effective_density_of_conduction_states_at_300_K_per_cm3": 8.8e+21, "conduction_bottom_at": "zone-boundary point k = (0.5, 0.5, 0)", "distance_to_the_next_conduction_band_eV": 0.0, "hole_mass_mₑ": 2.0, "hole_masses_by_direction_mₑ": {"along c": 0.68, "normal to the bc plane": 33, "along b": "over 50"}, "hole_density_of_states_mass_mₑ": 8.7, "effective_density_of_valence_states_at_300_K_per_cm3": 6.5e+20, "valence_top_at": "zone-boundary point k = (0.5, 0.5, 0)", "distance_to_the_next_valence_band_eV": 0.28}, "structure": {"cell": {"a": 7.494, "b": 10.059, "c": 7.986, "beta": 114.49}, "sites": [["Rb", "4e", 0, 0.3351, 0.25], ["Ce", "4a", 0, 0, 0], ["As", "4e", 0, 0.6876, 0.25], ["O", "4e", 0, 0.0617, 0.25], ["O", "8f", 0.0847, 0.2149, 0.625], ["O", "8f", 0.1808, 0.4125, 0.8933]], "relaxed_in": "r²SCAN", "starting_structure": "a calculated one from the Alexandria database"}, "ground_state": {"method": "r²SCAN", "program": "dft", "energy_above_hull_meV_per_atom": 16, "magnetic_order": "none"}, "notes_on_the_results": {"notes": ["Electrons, whose edge lies at the zone-boundary point k = (0.5, 0.5, 0): 270 mₑ at 20° from the normal to the ab plane, 390 at 20° from a and 490 along b, with a harmonic mean of 360. Their density-of-states mass, with all bands and valleys, is 49.8 mₑ. At the edge's own wavevector, the next band lies 0.03 eV higher. Among the states within 0.1 eV of the edge, that vertical distance falls to zero.", "Holes, whose edge lies at the zone-boundary point k = (0.5, 0.5, 0): 0.68 mₑ along c, 32.9 normal to the bc plane and 78 along b, with a harmonic mean of 1.97. Their density-of-states mass, with all bands and valleys, is 8.75 mₑ. At the edge's own wavevector, the next band lies 0.43 eV lower. Among the states within 0.1 eV of the edge, that vertical distance falls to about 0.28 eV.", "The gap of these bands, 2.27 eV, is well under HSE06's with spin–orbit coupling, 3.84, so their edges may be other states than the real ones, or have other shapes.", "The conduction band may be cerium's 4f, which r²SCAN misplaces."], "on_the_method": {"known_error": "We have no test on bands as narrow as its electrons', whose masses depend strongly on the functional, and whose real carriers often hop as small polarons."}}, "run_times": {"this_property": ["r²SCAN single point with band energies, 5 runs (16 atoms, 36 k-points): from 9 s (bands at 63 k-points) to 20 s (bands at 320 k-points) on 16 vCPUs (Intel Xeon), summing to 86 s.", "r²SCAN single point with band energies (16 atoms, 36 k-points, bands at 1 k-point): 6 s on 4 vCPUs (AMD EPYC).", "BoltzTraP2, band interpolation and Boltzmann transport (16 atoms, 14 bands, 585 irreducible k-points): 9 s on 4 vCPUs (Intel Xeon).", "Together these used 24 vCPU-minutes."]}}